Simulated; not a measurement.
{"formula": "Sr2BiScO6", "space_group": "P2_1/c", "property": "point defect", "of": {"defect": "F on O's site", "site": ["O", "4e", 0.1758, 0.0187, 0.2499]}, "method": {"name": "r²SCAN supercell at one k-point, searched from several starting structures in PBEsol, corrected for its size, and set against HSE06's band edges", "program": "VASP 6.6.1, with our DFT code for the band edges and the permittivity, and pydefect 0.10.1 for the correction", "known_error": "Twenty donors' levels were 0.15 eV from measured ones on average, but the seven deeper than 0.1 eV were 0.4 off and the worst 1.4; formation energies were 0.5 eV off for Schottky and Frenkel pairs, nearly all in halides, and a like calculation of neutral oxygen vacancies was 0.8 eV off."}, "notes": ["Only the nearest neighbours are listed, so longer bonds may be left out. In such a compound of Bi, HSE06's gap may be too wide as well as too narrow, and the levels' depths err with it. The edges' error also passes into the formation energies of charged states, and of those with a shallow or localised carrier.", "The remaining notes are on the crystal's structure and ground state.", "The gap in r²SCAN is typically 20 to 30% too narrow, by our tests."], "caution": "Some of these results are doubtful; see the notes after them.", "values": {"host_band_gap_eV": 3.71, "stable_charges": [1], "further_charges_may_be_stable": true, "transition_levels": [], "formation_energy_with_fermi_level_at_valence_band_top_eV": {"+1": -1.46}, "formation_energy_with_fermi_level_in_mid_gap_eV": 0.39, "growth_for_these_energies": {"favours_the_defect": "most", "chemical_potentials_from_elements_at_0_K_eV": {"F": -3.87, "O": -1.27}, "in_equilibrium_with": ["solid SrSc₂O₄ from the Materials Project", "solid SrF₂ from the Materials Project", "solid SrBi₂O₄ from the Materials Project"]}}, "structure": {"cell": {"a": 5.784, "b": 5.827, "c": 10.031, "beta": 125.2}, "sites": [["Sr", "4e", 0.2572, 0.0334, 0.7501], ["Bi", "2a", 0, 0, 0], ["Sc", "2d", 0.5, 0, 0.5], ["O", "4e", 0.1758, 0.0187, 0.2499], ["O", "4e", 0.2512, 0.7135, 0.0391], ["O", "4e", 0.3257, 0.2134, 0.0391]], "relaxed_in": "r²SCAN", "starting_structure": "a calculated one from the Alexandria database"}, "ground_state": {"method": "r²SCAN", "program": "our DFT code", "energy_above_hull_meV_per_atom": 0, "magnetic_order": "none"}, "notes_on_the_results": {"notes": ["Charges from +1 to −1 were calculated, in a supercell of 80 atoms whose images lie 11.6 Å apart. There, at one mean-value k-point, away from Γ, VASP relaxed eleven defect structures with PBEsol, and then, with r²SCAN, the best at each charge that the defect held. A relaxation stops, often at its first step in the second functional, once it is predicted to gain under 4 meV more in the first or 8 meV in the second, and that gain is counted. One that runs out of steps may have up to 50 meV left. The size correction (after Kumagai and Oba) uses a static permittivity of 19 to 22 by axis. Of three sites it is on the one that is lowest at a charge of +1, by 0.01 and 0.03 eV in PBEsol. Its other charges were started only there, and on another site its levels may differ.", "Aligned by the mean electrostatic potential, HSE06's valence-band top lies 0.75 eV below r²SCAN's, and its conduction-band bottom 0.35 eV above r²SCAN's, whose gap is 2.60 eV with the supercell's settings. These values leave out spin–orbit coupling, which widens the ground state's gap by 0.04 eV. Unless it is said below, a deep level stays put while those edges move, so its depth changes by that edge's shift.", "At a charge of +1, it has 1 Sc at 2.20 Å, 1 Bi at 2.30 Å and 2 Sr at 2.53 to 2.69 Å, where O had 1 Bi at 2.09 Å, 1 Sc at 2.10 Å and 2 Sr at 2.52 to 2.65 Å. At a charge of −1, it has 1 Sc at 2.07 Å, 2 Sr at 2.43 to 2.58 Å and 1 Bi at 2.49 Å, where O had 1 Bi at 2.09 Å, 1 Sc at 2.10 Å and 2 Sr at 2.52 to 2.65 Å, and lies 0.4 Å off the site.", "The following capture's numbers are only for information, and aren't settled, since the energy of one of its two charges isn't. At a charge of −1 the defect can capture a hole from the valence-band top, which frees 2.74 eV. The atoms then move, by 2.4 amu^½ Å in mass-weighted distance, and give 0.88 eV to phonons, so the emission peaks at 1.86 eV. Of that relaxation, 0.29 eV is the correction for the cell's size, mostly for the ions' polarisation beyond it. The motion and its forces are only those within the cell. By the forces that set off that motion, the phonons' mean energy is 70 meV, and so the Huang–Rhys factor is 13. That makes the band 0.59 eV wide at half its height in the cold, and 0.63 eV at 300 K. The two states' parabolas cross 0.98 eV up, which is the classical barrier to capture without light. Any error in HSE06's gap passes into these energies. This capture is at the level (0/−1), 2.74 eV above the valence-band top and 0.96 eV below the conduction-band bottom. That isn't among the levels above, since the state at a charge of 0 misses being stable by 0.01 eV where it comes nearest. In that state, with one unpaired electron and 77% of the atoms' spin on one Bi and four O, it has 1 Sc at 2.12 Å, 1 Bi at 2.41 Å and 2 Sr at 2.47 to 2.64 Å, where O had 1 Bi at 2.09 Å, 1 Sc at 2.10 Å and 2 Sr at 2.52 to 2.65 Å.", "At a charge of −1, but for the move of the conduction-band bottom to HSE06's, electrons are bound hardly more deeply than in the perfect crystal, if at all, and may lie on the host. So that charge isn't counted. Whether a charge more negative than +1 is stable isn't known, since that turns on an energy that this method can't give.", "These numbers aren't settled, and are only for information. With the Fermi level at the valence-band top, the formation energy came out at 1.31 eV at a charge of 0 and 4.05 eV at −1. Counted from the valence-band top, the runs put the level (+1/−1) at 2.76 eV.", "F₂ and O₂ are taken as no richer than at 1000 K and 1 bar, and all else is at 0 K. With the Fermi level less than 1.46 eV above the valence-band top its energy is below zero, so it would form until it had pushed the Fermi level back."]}, "run_times": {"this_property": ["Our DFT code, r²SCAN single point (20 atoms, 36 k-points): 10 s on 4 vCPUs (Intel Xeon).", "Our DFT code, HSE06 single point with band energies (20 atoms, 36 k-points, bands at 5 k-points): 91 s on 16 vCPUs (Intel Xeon).", "Our DFT code, r²SCAN single point with band energies (20 atoms, 64 k-points, bands at 4 k-points): 52 s on 4 vCPUs (Intel Xeon).", "Our DFT code, r²SCAN DFPT Γ-point phonons, permittivity and Born charges with their ground state (20 atoms, 60 k-points, 144-point k-mesh for the field's response in a reduced basis): 12 min on 16 vCPUs (Intel Xeon).", "pydefect, finite-size charge corrections, 11 runs: 2 to 3 s each on 4 vCPUs (AMD EPYC), summing to 25 s.", "Its runs, timed or not, include those on the perfect crystal, and any on an element, but not those behind its hull of competing phases."]}}